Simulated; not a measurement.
{"material": "amorphous B₅₂Si₄₈ oxide", "family": "silicate glasses and oxynitrides", "design": {"base": "B", "second": "Si", "second_percent": 48, "third": null, "third_percent": 0, "fourth": null, "fourth_percent": 0, "nitrogen": 0}, "nominal_atomic_percent": {"B": 18.98, "O": 63.5, "Si": 17.52}, "method": "One cell of this glass, which learned potentials quenched from the melt and DFT then relaxed. One cell's values scatter about the glass's. Springs kept the hot anions from pairing. So fast a quench leaves more disorder than a real glass has, and the composition may really crystallise or unmix. VASP then calculated the cells in r²SCAN+rVV10 at one k-point, without spin. A learned potential proposes how the ions follow a strain or a field, and directions in which it slides are pinned. That can leave one cell's modulus a fifth too high. The moduli are Voigt's averages, an upper bound. Neighbours are counted within 1.32 times the cation's usual distance to its three nearest anions, and their means are over the cations. The mean bond length averages each kind of bond's median. The formation energy is from the elements' crystals and molecules, with no correction. The electrons' responses are plain r²SCAN's. The spectrum is of independent electrons on a finer mesh, with the empty bands raised by HSE06's shift. Tauc's line is fitted where α is 30,000 to 200,000 per cm, and no gap is given where it ends well below the cells' lowest transitions. The index is at 633 nm, from ε∞ in a finite field, with that spectrum's dispersion.", "check_against_measurements": {"summary": "Against measurements on dense films and bulk glasses of oxides and oxynitrides, this method's mean error, and its root-mean-square error in a change, were: density 1% low and 5% (45 cases); Young's modulus 18% low and 21% (29 cases); index 1% high and 3% (34 cases); dielectric constant κ 3% low and 37% (76 cases); Tauc gap 13% low and 23% (31 cases, and 1 with no value). Over amorphous materials of all sorts, they were 1% high and 2% for 50 bond lengths, and 1% high and 13% for 53 coordination numbers. No formation energy or thermal conductivity was compared.", "properties": {"density": {"bar": "met", "least_change_taken_as_resolved": "12%"}, "Young's modulus": {"bar": "missed, with an error in a change of 21% (23% among films), against a bar of 11% and 64% for predicting no change", "least_change_taken_as_resolved": "26%"}, "refractive index": {"bar": "missed, with an error in a change of 4.1% among films, against a bar of 3.5% and 19% for predicting no change", "least_change_taken_as_resolved": "7%"}, "dielectric constant κ": {"bar": "missed, with an error in a change of 37% (45% among films), against a bar of 15% and 90% for predicting no change", "least_change_taken_as_resolved": "57%"}, "Tauc gap": {"bar": "missed, with an error in a change of 23%, against a bar of 9% and 39% for predicting no change", "least_change_taken_as_resolved": "26%"}, "mean bond length": {"bar": "missed, with an error in a change of 2.7% among films, against a bar of 2% and 22% for predicting no change", "least_change_taken_as_resolved": "4%"}, "mean coordination number": {"bar": "missed, with an error in a change of 13% (15% among films), against a bar of 10% and 69% for predicting no change", "least_change_taken_as_resolved": "17%"}}}, "atoms_in_the_cell": {"B": 18, "O": 61, "Si": 17}, "density_g_per_cm3": 2.177, "youngs_modulus_gpa": 45.789, "mean_coordination": 3.486, "mean_bond_length_angstrom": 1.509, "formation_energy_ev_per_atom": -2.744, "bulk_modulus_gpa": 36.125, "shear_modulus_gpa": 17.765, "failures": [], "structure_from_the_learned_potential": {"cubic_cell_side_angstrom": 10.787, "positions_angstrom": {"B": [[5.21, 3.191, 1.789], [2.758, 6.046, 1.185], [1.429, 1.883, 0.7], [8.694, 7.401, 0.298], [6.47, 3.477, 5.35], [9.186, 6.466, 6.855], [5.889, 10.209, 4.263], [8.145, 9.351, 3.64], [0.831, 8.971, 4.343], [6.425, 4.853, 8.894], [2.997, 5.079, 4.997], [10.764, 8.963, 9.047], [5.251, 8.134, 5.192], [9.757, 4.983, 2.676], [0.406, 5.144, 0.665], [2.164, 2.955, 5.693], [4.936, 0.89, 2.582], [6.774, 8.531, 0.951]], "O": [[9.024, 10.043, 6.03], [1.49, 5.57, 1.365], [7.376, 2.776, 4.602], [2.032, 8.686, 3.764], [9.601, 8.424, 0.533], [0.374, 5.218, 10.077], [4.49, 7.792, 4.104], [5.449, 4.547, 2.049], [9.625, 9.537, 8.562], [9.493, 2.707, 7.837], [3.266, 9.405, 10.741], [5.108, 0.708, 7.45], [9.591, 6.3, 2.982], [5.432, 8.536, 0.891], [5.691, 9.406, 5.337], [7.404, 3.954, 8.628], [6.457, 4.845, 5.362], [3.903, 2.888, 8.423], [3.621, 5.501, 0.269], [3.018, 1.991, 6.196], [4.956, 3.076, 0.433], [9.801, 5.675, 7.787], [7.345, 1.353, 8.75], [10.084, 4.74, 1.364], [0.552, 10.264, 4.661], [5.639, 7.246, 6.13], [9.229, 9.681, 2.84], [5.554, 2.85, 6.163], [7.1, 9.724, 7.834], [7.48, 7.365, 0.941], [0.899, 9.781, 9.579], [5.543, 10.428, 9.79], [8.917, 6.493, 10.122], [4.892, 0.165, 3.746], [9.625, 0.322, 0.6], [0.263, 7.629, 8.964], [8.103, 8.113, 4.21], [1.648, 0.534, 0.768], [2.319, 2.705, 0.037], [6.127, 5.235, 10.175], [7.133, 10.261, 3.679], [5.718, 5.427, 7.894], [8.583, 2.072, 2.26], [0.879, 3.138, 6.133], [9.221, 6.08, 5.559], [0.277, 2.385, 1.225], [2.461, 6.113, 4.304], [9.541, 4.009, 3.606], [3.187, 7.055, 1.987], [0.148, 0.791, 6.864], [9.625, 1.487, 4.64], [8.555, 7.637, 7.188], [7.423, 9.743, 0.944], [2.852, 0.682, 9.236], [8.898, 2.643, 10.44], [3.894, 5.274, 6.016], [4.717, 0.322, 1.376], [5.151, 2.231, 2.731], [2.584, 3.814, 4.714], [10.745, 7.969, 4.655], [1.195, 2.581, 8.611]], "Si": [[8.777, 2.589, 3.801], [8.559, 9.24, 7.378], [9.022, 9.786, 1.234], [10.211, 0.256, 5.523], [0.208, 2.322, 7.38], [5.429, 5.666, 6.335], [2.641, 2.287, 9.271], [9.406, 7.127, 4.348], [2.147, 10.451, 10.274], [8.295, 2.646, 8.935], [3.023, 7.426, 3.546], [5.035, 4.748, 0.437], [4.765, 9.901, 0.306], [9.529, 1.91, 0.946], [4.416, 2.11, 7.033], [6.266, 0.177, 8.458], [10.253, 6.248, 9.23]]}}, "structure_relaxed_by_dft": {"cubic_cell_side_angstrom": 10.792, "positions_angstrom": {"B": [[5.177, 3.24, 1.788], [2.743, 6.064, 1.136], [1.427, 1.885, 0.725], [8.701, 7.385, 0.303], [6.475, 3.435, 5.356], [9.164, 6.472, 6.85], [5.949, 10.249, 4.281], [8.193, 9.391, 3.634], [0.839, 8.961, 4.337], [6.426, 4.881, 8.885], [2.993, 5.069, 4.971], [10.772, 8.947, 9.08], [5.27, 8.142, 5.14], [9.764, 4.97, 2.676], [0.39, 5.136, 0.644], [2.148, 2.963, 5.696], [4.951, 0.938, 2.613], [6.791, 8.522, 0.981]], "O": [[9.043, 10.044, 6.04], [1.469, 5.607, 1.324], [7.386, 2.74, 4.606], [2.022, 8.674, 3.721], [9.614, 8.409, 0.535], [0.348, 5.178, 10.055], [4.507, 7.861, 4.035], [5.372, 4.613, 2.034], [9.649, 9.544, 8.572], [9.48, 2.682, 7.854], [3.282, 9.421, 0.016], [5.076, 0.677, 7.479], [9.607, 6.291, 2.98], [5.448, 8.556, 0.948], [5.749, 9.4, 5.322], [7.41, 3.982, 8.637], [6.433, 4.806, 5.348], [3.893, 2.867, 8.435], [3.589, 5.502, 0.21], [3.022, 2.008, 6.187], [4.982, 3.103, 0.414], [9.774, 5.665, 7.776], [7.3, 1.383, 8.76], [10.089, 4.728, 1.363], [0.569, 10.252, 4.681], [5.616, 7.215, 6.059], [9.283, 9.714, 2.832], [5.578, 2.8, 6.188], [7.117, 9.752, 7.855], [7.486, 7.349, 0.947], [0.894, 9.736, 9.672], [5.559, 10.426, 9.831], [8.92, 6.486, 10.12], [4.958, 0.225, 3.785], [9.63, 0.322, 0.561], [0.253, 7.609, 8.958], [8.132, 8.138, 4.17], [1.653, 0.537, 0.815], [2.328, 2.706, 0.062], [6.117, 5.277, 10.163], [7.197, 10.318, 3.7], [5.714, 5.429, 7.871], [8.583, 2.051, 2.26], [0.875, 3.149, 6.175], [9.187, 6.095, 5.55], [0.258, 2.384, 1.216], [2.523, 6.123, 4.263], [9.543, 3.992, 3.604], [3.196, 7.068, 1.934], [0.164, 0.789, 6.875], [9.653, 1.481, 4.644], [8.549, 7.649, 7.198], [7.454, 9.729, 0.967], [2.826, 0.664, 9.272], [8.871, 2.651, 10.451], [3.877, 5.217, 6.014], [4.749, 0.348, 1.413], [5.111, 2.295, 2.745], [2.524, 3.82, 4.691], [10.756, 7.959, 4.666], [1.179, 2.559, 8.65]], "Si": [[8.786, 2.568, 3.802], [8.57, 9.251, 7.395], [9.061, 9.789, 1.225], [10.234, 0.251, 5.533], [0.2, 2.316, 7.41], [5.408, 5.645, 6.312], [2.634, 2.275, 9.299], [9.416, 7.13, 4.336], [2.141, 10.44, 10.331], [8.274, 2.657, 8.944], [3.048, 7.443, 3.493], [5.016, 4.781, 0.406], [4.782, 9.919, 0.354], [9.518, 1.906, 0.936], [4.411, 2.091, 7.044], [6.251, 0.175, 8.484], [10.246, 6.228, 9.216]]}}, "run_times": ["melt and quench on the learned potential PET-MAD-S 1.6, 6 runs (96 to 104 atoms): 3,014 to 6,203 s each on 4 vCPUs (AMD EPYC, Intel Xeon).", "r²SCAN+rVV10 relaxation in VASP, 6 runs (96 to 104 atoms): 310 to 1,153 s each on 16 vCPUs (AMD EPYC, Intel Xeon).", "r²SCAN response to a field in VASP, 4 runs (96 to 104 atoms): 764 to 1,649 s each on 16 vCPUs (AMD EPYC, Intel Xeon).", "r²SCAN+rVV10 force constants in VASP, 4 runs (96 to 104 atoms): 373 to 848 s each on 16 vCPUs (AMD EPYC, Intel Xeon).", "r²SCAN+rVV10 elastic constants in VASP, 6 runs (96 to 104 atoms): 636 to 1,137 s each on 16 vCPUs (AMD EPYC, Intel Xeon).", "HSE06 levels in VASP, 4 runs (96 to 104 atoms): 110 to 167 s each on 16 vCPUs (AMD EPYC, Intel Xeon).", "r²SCAN optical spectrum in VASP, 4 runs (96 to 104 atoms): 297 to 465 s each on 16 vCPUs (AMD EPYC, Intel Xeon).", "r²SCAN response to a field in VASP (again, by damped steps, as the Born charges had missed their sum rule), 3 runs (96 to 104 atoms): 1,152 to 2,399 s each on 16 vCPUs (Intel Xeon)."]}